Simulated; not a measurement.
{"formula": "RbNa2AuO2", "space_group": "Pnnm", "property": "band gap under pressure", "method": {"name": "r²SCAN, from cells of slightly less and more volume with the shape and atoms relaxed, at 0 K", "program": "dft", "known_error": "In our tests of r²SCAN on nine mostly stiff crystals without moments, the gap's dE/d ln V was on average 1.0 eV from the measured one and its dE/dP 7 meV per GPa, though a soft crystal's error per GPa can be many times that."}, "notes": ["The slopes leave out spin–orbit coupling, which can change them.", "The remaining notes are on the crystal's structure and ground state.", "In our tests on compounds of Rh, Ir, Pd, Pt or Au with oxygen or a halogen, the gap in r²SCAN was typically 30 to 50% narrower than HSE06's, which may itself be too wide.", "With spin–orbit coupling a gap in r²SCAN is usually too narrow, so it needn't be nearer the real one than the gap without."], "caution": "Some of these results are doubtful; see the notes after them.", "structure": {"cell": {"a": 5.631, "b": 9.89, "c": 4.046}, "sites": [["Rb", "2a", 0, 0, 0], ["Na", "4g", 0.4334, 0.2267, 0], ["Au", "2c", 0, 0.5, 0], ["O", "4g", 0.2249, 0.658, 0]], "relaxed_in": "r²SCAN", "starting_structure": "a measured one from the Crystallography Open Database"}, "values": {"gap_slope_with_pressure_meV_per_GPa": null, "gap_slope_with_log_volume_eV": null, "least_direct_gap_slope_with_log_volume_eV": null, "hydrostatic_bulk_modulus_GPa": 32.4}, "ground_state": {"method": "r²SCAN", "program": "dft", "energy_above_hull_meV_per_atom": 0, "band_gap_eV": 2.59, "band_gap_with_spin_orbit_eV": 2.36, "magnetic_order": "none"}, "notes_on_the_results": {"notes": ["With 2% less and more volume (steps of 0.02 in ln V), and the shape and atoms relaxed, the pressure changes by +0.66 and −0.64 GPa, which is a bulk modulus of 32.4 GPa. Each 1% of volume changes a by 0.20%, b by 0.74% and c by 0.06%.", "The r²SCAN gap changes by +1 meV when squeezed and by −21 meV when stretched. Those make no single slope. The squeezed side alone gives a dE/d ln V of −0.04 eV and the stretched side −1.04, and neither counts as a result.", "The least direct gap changes by +4 meV when squeezed and by −16 meV when stretched. Those make no single slope. The squeezed side alone gives a dE/d ln V of −0.21 eV and the stretched side −0.82, and neither counts as a result."]}, "run_times": {"this_property": ["r²SCAN relaxation in a fixed cell, 6 runs (12 atoms, 168 k-points): from 5 s (2 steps) to 12 s (4 steps) on 16 vCPUs (AMD EPYC), summing to 56 s.", "r²SCAN single point with band energies, 3 runs (12 atoms, 40 k-points, bands at 84 k-points): 7 to 8 s each on 16 vCPUs (AMD EPYC), summing to 22 s.", "Together these used 21 vCPU-minutes."]}}